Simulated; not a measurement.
{"formula": "BiAlS2", "space_group": "P3m1", "property": "Bader charges", "method": {"name": "r²SCAN+rVV10, with Bader's analysis of the density", "program": "our DFT code", "known_error": "In our tests on over 100 crystals, our DFT code's and VASP's mean charges of an element differed by 0.01 e in the median, and by about 0.3 e at most, in perchlorates, where our DFT code's match a calculation with all the electrons."}, "notes": ["Sites are numbered by element in the order of the structure's list, and are given only where an element's atoms differ by 0.05 e or more.", "A Bader charge is not an oxidation state: in a salt it's usually smaller, and in an alloy it also counts how the atoms share the space.", "Our own script averages the atoms' charges, and gives any maximum of the density on a bond between two like atoms of a non-metal or metalloid to those atoms.", "Electrons between the atoms, as in an electride, count as an atom's unless the density has a maximum there.", "The values leave out spin–orbit coupling."], "caution": "The crystal's structure or ground state is in some doubt; see the notes after the results.", "values": {"mean_charges_e": {"Bi": 0.51, "Al": 2.37, "S": -1.44}, "charges_of_unlike_sites_e": {"S1": -1.36, "S2": -1.52}, "mean_basin_volumes_Å3": {"Bi": 29.5, "Al": 4.5, "S": 25.5}}, "structure": {"cell": {"a": 3.493, "c": 8.048}, "sites": [["Bi", "1a", 0, 0, 0], ["Al", "1b", "1/3", "2/3", 0.4935], ["S", "1a", 0, 0, 0.3239], ["S", "1c", "2/3", "1/3", 0.6497]], "relaxed_in": "r²SCAN+rVV10", "starting_structure": "a calculated one from the Alexandria database"}, "ground_state": {"method": "r²SCAN+rVV10", "program": "our DFT code", "energy_above_hull_meV_per_atom": 34, "magnetic_order": "none"}, "notes_on_the_results": {"notes": ["The remaining notes are on the crystal's structure and ground state.", "Another structure of this formula, one from Alexandria in space group R-3m, lies 29 meV per atom below the crystal."]}, "run_times": {"this_property": ["Our DFT code, r²SCAN+rVV10 single point with Bader charges (4 atoms, 3,087 k-points): 22 s on 4 vCPUs (AMD EPYC)."]}}